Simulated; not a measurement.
{"formula": "Lu2ZrO5", "space_group": "Cmcm", "property": "point defect", "of": {"defect": "F on O's site", "site": ["O", "8f", 0, 0.0481, 0.6182]}, "method": {"name": "r²SCAN supercell at one k-point, searched from several starting structures in PBEsol, corrected for its size, and set against HSE06's band edges", "program": "VASP 6.6.1, with our DFT code for the band edges and the permittivity, and pydefect 0.10.1 for the correction"}, "notes": ["The remaining notes are on the crystal's structure and ground state.", "The gap in r²SCAN is typically 20 to 30% too narrow, by our tests."], "caution": "Some of these results are doubtful; see the notes after them.", "values": {"host_band_gap_eV": 5.8, "stable_charges": [1, 0, -1], "transition_levels": [{"charges": "+1/0", "above_valence_band_eV": 4.8, "below_conduction_band_eV": 1.0, "kind": "electron localised at the defect"}, {"charges": "0/-1", "above_valence_band_eV": null, "below_conduction_band_eV": null}], "formation_energy_with_fermi_level_at_valence_band_top_eV": {"+1": -3.87, "0": 0.94, "-1": 6.49}, "formation_energy_with_fermi_level_in_mid_gap_eV": -0.97, "growth_for_these_energies": {"favours_the_defect": "most", "chemical_potentials_from_elements_at_0_K_eV": {"F": -5.56, "O": -5.53}, "in_equilibrium_with": ["the phases into which the crystal would decompose, in its place", "solid Lu₂O₃ from the Materials Project", "solid Lu₄Zr₃O₁₂ from the Materials Project", "solid ZrO (structure by analogy)", "solid LuOF from the Materials Project"]}, "unpaired_electrons": {"+1": 0, "0": 1, "-1": 0}, "capture_of_a_carrier": {"charge_before": 0, "captures": "hole", "zero_phonon_line_eV": 4.8, "relaxation_energy_eV": 1.06, "mean_phonon_energy_meV": 71, "huang_rhys_factor": 15.0, "classical_barrier_to_nonradiative_capture_eV": 3.31, "emission_peak_if_radiative_eV": 3.74, "emission_width_at_300_K_eV": 0.69}}, "structure": {"cell": {"a": 4.059, "b": 10.937, "c": 10.772}, "sites": [["Lu", "8f", 0, 0.1397, 0.0641], ["Zr", "4c", 0, 0.8201, 0.25], ["O", "4c", 0, 0.2556, 0.25], ["O", "8f", 0, 0.0481, 0.6182], ["O", "8f", 0, 0.2948, 0.5828]], "relaxed_in": "r²SCAN", "starting_structure": "a calculated one, made by putting other elements into a structure from the Materials Project or the Crystallography Open Database and relaxing it with the learned potential PET-OMat"}, "ground_state": {"method": "r²SCAN", "program": "our DFT code", "energy_above_hull_meV_per_atom": 37, "magnetic_order": "none"}, "notes_on_the_results": {"notes": ["Charges from +1 to −1 were calculated, in a supercell of 80 atoms whose images lie 10.8 Å apart. There, at one mean-value k-point, away from Γ, VASP relaxed 14 defect structures with PBEsol, and then, with r²SCAN, the best at each charge that the defect held. A relaxation stops, often at its first step in the second functional, once it is predicted to gain under 4 meV more in the first or 8 meV in the second, and that gain is counted. One that runs out of steps may have up to 50 meV left. The size correction (after Kumagai and Oba) uses a static permittivity of 9.3 to 15.4 by axis. Of three sites it is on the one that is lowest at a charge of +1, by 0.35 and 0.50 eV in PBEsol. Its other charges were started only there, and on another site its levels may differ.", "Aligned by the mean electrostatic potential, HSE06's valence-band top lies 0.92 eV below r²SCAN's, and its conduction-band bottom 0.33 eV above r²SCAN's, whose gap is 4.55 eV with the supercell's settings. Unless it is said below, a deep level stays put while those edges move, so its depth changes by that edge's shift.", "At the level (+1/0) the electron is localised on a single Zr (one with 1 F and 5 O neighbours). Its energy is taken from the orbital that it fills, in the distorted cell with that orbital empty, since r²SCAN would spread it out, and moves with the conduction-band bottom from r²SCAN to HSE06. The level (0/−1) isn't settled, since if the localised electron comes out too deep, it comes out too near the conduction band. The crossing (+1/−1) doesn't depend on that, and lies 5.18 eV above the valence-band top.", "At a charge of +1, it has 1 Zr at 2.21 Å, 2 Lu at 2.22 to 2.36 Å and 1 O at 2.65 Å, where O had 1 Zr at 2.02 Å, 2 Lu at 2.13 to 2.20 Å and 1 O at 2.73 Å. At a charge of −1, it has 2 Lu at 2.29 to 2.41 Å and 1 Zr at 2.29 Å, where O had 1 Zr at 2.02 Å and 2 Lu at 2.13 to 2.20 Å, and lies 1.1 Å off the site. At a charge of 0 the defect has the localised electron. 81% of its orbital is on one Zr. The Zr's 5 bonds to O, of 1.99 to 2.16 Å, lengthen by between 0.01 and 0.13 Å, and its bond to F, of 2.21 Å, lengthens by 0.05 Å.", "These energies put the crystal 37 meV per atom above its competing phases of other formulas, so it is taken as level with them, which narrows the chemical potentials' range or fixes them.", "At a charge of 0 the defect can capture a hole from the valence-band top, which frees 4.80 eV. The atoms then move, by 1.5 amu^½ Å in mass-weighted distance, and give 1.06 eV to phonons, so the emission peaks at 3.74 eV. Of that relaxation, 0.33 eV is the correction for the cell's size, mostly for the ions' polarisation beyond it. The motion and its forces are only those within the cell. By the forces that set off that motion, the phonons' mean energy is 71 meV, and so the Huang–Rhys factor is 15. That makes the band 0.64 eV wide at half its height in the cold, and 0.69 eV at 300 K. The two states' parabolas cross 3.3 eV up, which is the classical barrier to capture without light. Any error in HSE06's gap passes into these energies. Stiff modes rule the phonons' mean energy, so the Huang–Rhys factor is a lower bound. In our tests in GaN, this method's emission peaks were 0.15 to 0.9 eV too low.", "By this method an electron also traps itself in the perfect crystal, by 0.21 eV, so no more than the rest of its depth binds it to the defect.", "These numbers aren't settled, and are only for information. Counted from the valence-band top, the runs put the level (0/−1) at 5.56 eV.", "F₂ and O₂ are taken as no richer than at 1000 K and 1 bar, and all else is at 0 K. With the Fermi level less than 3.87 eV above the valence-band top its energy is below zero, so it would form until it had pushed the Fermi level back.", "Only the nearest neighbours are listed, so longer bonds may be left out. HSE06 often makes so wide a gap too narrow, by a few tenths of an eV or, in the widest, by over 2 eV, so levels may lie further from one edge or both than is given, and one just inside the true gap may be missed. The edges' error also passes into the formation energies of charged states, and of those with a shallow or localised carrier."], "on_the_method": {"known_error": "Twenty donors' levels were 0.15 eV from measured ones on average, but the seven deeper than 0.1 eV were 0.4 off and the worst 1.4; formation energies were 0.5 eV off for Schottky and Frenkel pairs, nearly all in halides, and a like calculation of neutral oxygen vacancies was 0.8 eV off."}}, "run_times": {"this_property": ["Our DFT code, r²SCAN single point (16 atoms, 48 k-points): 6 s on 4 vCPUs (AMD EPYC 9R45).", "Our DFT code, HSE06 single point with band energies (16 atoms, 24 k-points, bands at 3 k-points): 78 s on 16 vCPUs (AMD EPYC).", "Our DFT code, r²SCAN single point with band energies (16 atoms, 96 k-points, bands at 4 k-points): 17 s on 4 vCPUs (AMD EPYC).", "Our DFT code, r²SCAN DFPT Γ-point phonons, permittivity and Born charges with their ground state (16 atoms, 48 k-points, further k-points of its own for the field's response): 3.4 min on 4 vCPUs (Intel Xeon Platinum 8488C).", "pydefect, finite-size charge corrections, 19 runs: 2 to 4 s each on 4 vCPUs, summing to 46 s.", "Its runs, timed or not, include those on the perfect crystal, and any on an element, but not those behind its hull of competing phases."]}}